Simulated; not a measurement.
{"material": "amorphous Si₂₃Ge₁₁Te₆₆", "nominal_atomic_percent": {"Ge": 11.0, "Si": 23.0, "Te": 66.0}, "how_its_cells_were_made": "A learned potential (a NEP) cooled 6 melts of about 100 atoms (starting temperature 1200 K) at 0.7 K/ps, under 0.3 GPa, and another, PET-MAD, annealed them. VASP, in r²SCAN+rVV10 without spin, then relaxed each glass's atoms and volume at 0 K. The melts were cooled under a load, which was chosen to bring six trial glasses near their measured densities. So fast a quench leaves more disorder than a real glass has, and the composition may really crystallise or unmix.", "cell": "Number 2 of 6. One cell's values scatter about the glass's.", "atoms_in_the_cell": {"Ge": 11, "Si": 23, "Te": 66}, "structure": {"method": "A learned potential's quench, last relaxed in r²SCAN+rVV10 by our DFT code.", "cubic_cell_side_angstrom": 15.156, "positions_angstrom": {"Ge": [[0.05, 13.6, 7.43], [9.41, 0.71, 9.57], [5.3, 0.9, 11.36], [8.2, 15.01, 7.53], [2.62, 0.35, 3.67], [10.69, 14.71, 3.5], [2.58, 6.49, 7.88], [0.68, 3.65, 9.83], [13.61, 11.75, 13.55], [5.0, 3.71, 0.92], [0.09, 15.03, 0.78]], "Si": [[2.03, 1.85, 8.93], [2.75, 8.87, 7.66], [9.22, 3.11, 9.95], [7.24, 12.26, 0.35], [14.96, 7.76, 14.78], [0.9, 10.01, 6.78], [5.26, 9.38, 2.08], [4.54, 13.62, 13.69], [8.8, 8.55, 9.15], [14.15, 7.21, 6.12], [12.77, 2.55, 10.41], [8.84, 3.84, 1.98], [11.6, 8.54, 13.21], [3.49, 7.04, 14.87], [10.33, 11.41, 0.13], [5.27, 11.64, 1.46], [14.5, 10.14, 8.51], [13.98, 14.2, 3.85], [6.46, 13.99, 10.73], [2.66, 6.85, 1.87], [9.25, 2.99, 5.75], [11.56, 9.4, 0.25], [6.01, 7.8, 7.64]], "Te": [[1.88, 8.46, 13.55], [13.65, 3.84, 8.41], [0.21, 6.2, 1.55], [7.13, 1.7, 6.02], [3.56, 0.15, 6.08], [13.3, 6.67, 13.23], [1.21, 2.51, 3.3], [14.74, 2.71, 12.0], [6.25, 13.46, 8.28], [0.4, 10.31, 10.79], [1.81, 5.94, 10.3], [14.45, 0.38, 5.93], [14.0, 9.95, 0.68], [4.08, 5.2, 3.04], [11.15, 3.97, 0.91], [7.05, 8.76, 3.63], [12.43, 12.32, 3.86], [1.93, 12.22, 6.22], [10.92, 3.55, 11.79], [6.88, 2.44, 12.74], [8.81, 11.0, 6.22], [6.67, 14.62, 14.67], [8.44, 4.88, 4.23], [3.77, 4.77, 13.91], [9.38, 7.39, 12.83], [13.09, 12.15, 8.01], [3.22, 12.15, 0.09], [11.78, 13.31, 14.58], [10.01, 4.3, 7.84], [5.47, 13.24, 3.46], [4.74, 9.47, 6.23], [3.17, 0.35, 12.77], [11.99, 10.36, 11.53], [10.27, 6.84, 10.3], [4.62, 0.36, 2.05], [8.38, 7.74, 6.77], [13.16, 0.82, 2.2], [7.16, 4.3, 10.74], [10.06, 1.68, 14.88], [8.99, 12.15, 2.15], [9.93, 13.58, 6.12], [12.0, 0.27, 9.59], [8.39, 10.91, 13.72], [1.05, 13.43, 2.77], [1.61, 2.05, 0.61], [14.75, 9.25, 4.79], [5.63, 8.36, 14.93], [8.87, 14.15, 11.43], [9.83, 10.85, 8.91], [12.31, 5.97, 4.9], [0.95, 5.58, 6.01], [7.33, 5.0, 0.4], [4.48, 2.32, 9.35], [4.96, 5.54, 7.32], [11.06, 8.33, 4.16], [1.02, 14.76, 9.58], [10.44, 7.58, 1.58], [8.6, 1.27, 2.11], [6.43, 8.51, 10.06], [13.31, 7.9, 8.41], [5.31, 12.06, 11.88], [11.33, 1.7, 5.27], [3.05, 10.04, 9.87], [2.82, 9.18, 2.83], [0.2, 13.87, 13.65], [2.32, 2.61, 6.5]]}}, "density": {"method": "The volume that VASP's r²SCAN+rVV10 gave after the learned potential's quench.", "known_error": "It was about 4% under the measured density in 32 chalcogenide glasses and films.", "g_per_cm3": 4.71}, "thermal_conductivity": {"method": "Calculated by the harmonic theory of Allen and Feldman, in r²SCAN+rVV10 without spin, by our plane-wave PAW DFT code. That relaxed the cell's atoms again at its volume, to 0.003 eV/Å, and found its force constants by perturbation theory, at 300 eV and Γ. They were interpolated to 4×4×4 wavevectors. The long-ranged forces of the Born charges are left out in this cell, where the filled and empty levels at that k-point, which may be a defect's, lie within 0.5 eV, and the levels there are smeared by 0.05 eV. A mode's diffusivity sums its couplings to the others by the heat flux, and we gave that sum's delta function a Gaussian's standard deviation of 0.32 meV, which is four spacings of the lower half of the modes. The modes have Bose–Einstein statistics, and the structure is frozen at every temperature. Anharmonicity, the long free paths of sound waves, any electrons' heat and a film's interfaces are left out.", "known_error": "It usually reads low, and it failed its check on changes. For about 35 chalcogenide glasses and films at room temperature, it gave a median of about 0.75 of the measured value, and 0.6 to 1.15 for eight in ten. Most bulk selenides read about 0.7, as did Ge₂Sb₂Te₅, the best-measured film, while one laboratory's films and two Te-rich glasses mostly read high. It followed the changes among bulk Ge–Ga–Se glasses, but among like tellurides it did worse than assuming none. Other temperatures are unchecked, and many such glasses soften or crystallise below 600 K.", "at_300_k_w_per_m_k": 0.113, "along_x_y_and_z_at_300_k_w_per_m_k": [0.14, 0.103, 0.0966], "by_temperature_w_per_m_k": {"100 K": 0.106, "150 K": 0.11, "200 K": 0.112, "250 K": 0.113, "300 K": 0.113, "400 K": 0.114, "500 K": 0.114, "600 K": 0.114}}, "run_times": ["r²SCAN+rVV10 relaxation, perturbation theory and Allen–Feldman sums in our DFT code (100 atoms): 1,920 s on 16 vCPUs (AMD EPYC)."]}